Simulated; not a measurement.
{"material": "amorphous Hf₅₉Nb₂₃Al₁₈ oxide", "nominal_atomic_percent": {"Al": 5.95, "Hf": 19.5, "Nb": 7.6, "O": 66.94}, "how_its_cells_were_made": "The learned potential PET-MAD-S 1.6 cooled 6 melts of about 103 atoms (starting temperature 4100 to 4500 K) at 91 to 98 K/ps, with its pressure corrected to DFT's, to 45% of their starting temperature, and then to 300 K in a few ps. VASP, in r²SCAN+rVV10 without spin, then relaxed each glass's atoms and volume at 0 K. Springs kept the hot anions from pairing. So fast a quench leaves more disorder than a real glass has, and the composition may really crystallise or unmix.", "cell": "Number 4 of 6. One cell's values scatter about the glass's.", "atoms_in_the_cell": {"Al": 7, "Hf": 20, "Nb": 7, "O": 68}, "structure": {"method": "A learned potential's quench, last relaxed in r²SCAN+rVV10 by our DFT code.", "cubic_cell_side_angstrom": 10.695, "positions_angstrom": {"Al": [[0.7, 6.98, 1.19], [3.25, 7.1, 1.01], [1.68, 9.92, 10.61], [3.14, 7.3, 6.65], [6.79, 1.96, 2.07], [8.73, 6.51, 0.99], [2.77, 5.76, 9.3]], "Hf": [[8.41, 7.52, 4.26], [0.21, 6.15, 6.62], [7.1, 1.64, 9.24], [7.34, 7.23, 7.4], [1.4, 9.6, 7.64], [1.89, 5.51, 3.85], [3.68, 2.44, 10.67], [5.01, 7.28, 3.49], [9.31, 9.36, 10.22], [4.68, 10.3, 8.39], [1.59, 2.19, 3.32], [3.75, 9.98, 5.2], [9.42, 2.45, 6.02], [8.62, 4.49, 8.63], [9.58, 4.25, 3.22], [7.27, 10.4, 4.18], [6.46, 4.41, 5.21], [5.24, 4.78, 8.26], [0.68, 3.78, 0.59], [0.45, 8.98, 4.08]], "Nb": [[5.78, 7.73, 10.25], [1.09, 3.21, 8.05], [4.54, 10.06, 1.62], [8.44, 10.22, 7.3], [6.61, 4.29, 0.72], [3.91, 2.45, 5.54], [9.71, 0.58, 2.04]], "O": [[6.55, 0.24, 7.84], [8.46, 6.22, 2.77], [4.97, 3.82, 6.54], [2.33, 2.67, 1.49], [1.68, 9.6, 5.46], [8.38, 8.63, 8.52], [0.95, 4.16, 2.71], [9.21, 9.46, 3.66], [10.56, 2.56, 4.36], [2.65, 10.4, 9.14], [9.17, 6.32, 7.83], [7.7, 8.89, 6.04], [8.17, 5.18, 10.62], [3.86, 4.27, 9.71], [7.03, 4.98, 7.19], [3.95, 0.87, 6.69], [3.13, 0.29, 0.88], [5.26, 9.7, 10.44], [10.2, 3.69, 9.62], [1.99, 8.37, 0.82], [5.63, 10.41, 5.12], [4.95, 1.46, 9.45], [10.23, 5.39, 1.32], [8.31, 0.75, 5.72], [10.22, 10.01, 6.97], [7.5, 1.9, 0.45], [10.57, 5.34, 4.64], [5.45, 5.45, 3.92], [5.25, 2.89, 1.24], [8.19, 2.65, 7.79], [8.49, 10.16, 1.19], [0.18, 0.02, 0.58], [1.36, 5.21, 8.32], [10.17, 7.73, 5.38], [3.51, 9.09, 7.14], [5.88, 0.41, 2.41], [3.84, 6.12, 7.76], [3.76, 9.35, 3.2], [0.46, 9.23, 9.38], [0.86, 7.31, 2.98], [9.96, 7.74, 0.61], [6.58, 3.68, 9.47], [8.33, 3.78, 4.85], [1.48, 7.64, 7.47], [8.74, 0.34, 9.13], [2.57, 3.1, 7.0], [10.2, 4.16, 7.02], [6.4, 6.3, 9.03], [0.23, 1.75, 7.24], [7.49, 7.77, 0.32], [10.18, 2.48, 1.71], [7.27, 6.49, 5.44], [3.29, 6.39, 2.64], [5.52, 2.62, 4.53], [5.74, 5.85, 0.94], [6.74, 8.46, 3.49], [1.87, 5.8, 0.32], [2.72, 3.61, 4.41], [4.81, 8.06, 1.44], [3.89, 7.0, 10.07], [3.05, 1.11, 4.29], [8.12, 1.28, 3.1], [0.6, 0.21, 3.15], [1.8, 2.67, 9.77], [2.11, 6.15, 5.68], [4.16, 7.78, 5.2], [7.5, 3.73, 2.32], [5.75, 8.47, 8.39]]}}, "density": {"method": "The volume that VASP's r²SCAN+rVV10 gave after the learned potential's quench.", "known_error": "It was 4% from the measured density (root mean square) in 45 oxide glasses and dense films.", "g_per_cm3": 7.46}, "thermal_conductivity": {"method": "Calculated by the harmonic theory of Allen and Feldman, in r²SCAN+rVV10 without spin, by our plane-wave PAW DFT code. That relaxed the cell's atoms again at its volume, to 0.003 eV/Å, and found its force constants by perturbation theory, at 500 eV and Γ. They were interpolated to 4×4×4 wavevectors, with the long-ranged forces of the Born charges. A mode's diffusivity sums its couplings to the others by the heat flux, and we gave that sum's delta function a Gaussian's standard deviation of 1.2 meV, which is four spacings of the lower half of the modes. The modes have Bose–Einstein statistics, and the structure is frozen at every temperature. Anharmonicity, the long free paths of sound waves, any electrons' heat and a film's interfaces are left out.", "known_error": "It usually reads low, and it failed its check on films. For about 55 bulk oxide glasses at room temperature, it gave a median 0.8 of the measured value, and 0.65 to 1.1 for eight in ten. About a quarter of those were measured as diffusivities, which we multiplied by our own heat capacities. For 19 oxide and nitride films the median was 0.8 too, but that range was 0.5 to 1.6, and it predicted the changes between one laboratory's films no better than assuming none. In–Zn and In–Ga–Zn oxides read 0.45 to 0.75, and no oxide of Hf or Zr could be checked. Other temperatures are nearly unchecked, and the cold values can be much lower still, as Si₃N₄'s was at 100 K.", "at_300_k_w_per_m_k": 0.872, "along_x_y_and_z_at_300_k_w_per_m_k": [0.918, 0.85, 0.848], "by_temperature_w_per_m_k": {"100 K": 0.395, "150 K": 0.565, "200 K": 0.699, "250 K": 0.799, "300 K": 0.872, "400 K": 0.967, "500 K": 1.02, "600 K": 1.05}}, "dielectric_response": {"method": "Perturbation theory in r²SCAN+rVV10 by our DFT code, on a shifted 2×2×2 mesh, with the ions' part from the harmonic modes at Γ. One soft mode can dominate that part in a cell.", "known_error": "These weren't themselves checked against measurements. In 356 oxide cells both constants were a median 2% above those of a method in VASP, whose static constant erred by about 25% against measured oxides. That one was 1.6 to 1.8 times too high for five of nine films with much La or Zr, and only 0.4 to 0.6 of the four highest measured constants, those of Nb₂O₅, SrTa₂O₆, LaLuO₃ and a bismuth borate.", "electronic_dielectric_constant": 4.31, "static_dielectric_constant": 17.6, "mean_born_charges_e": {"Al": 3.2, "Hf": 5.06, "Nb": 5.69, "O": -2.4}}, "run_times": ["r²SCAN+rVV10 relaxation, perturbation theory with a field and Allen–Feldman sums in our DFT code (102 atoms): 657 s on 16 vCPUs (AMD EPYC)."]}